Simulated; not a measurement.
{"formula": "CaPd4SnP2", "space_group": "P4/mmm", "property": "electric field gradients and quadrupole couplings", "method": {"name": "r²SCAN", "program": "dft", "known_error": "In our tests on 74 crystals, 83 quadrupole couplings of various elements lay typically 10% from the measured ones, and within 25% four times in five, though small ones can be far off."}, "notes": ["The gradients are for atoms at rest. Vzz is the tensor's principal value of largest size. A coupling is the size of eQVzz/h, for the isotope's tabulated quadrupole moment Q (Stone, IAEA, INDC(NDS)-0833, 2021).", "Spin–orbit coupling is left out, which can move the gradients at and beside Sn. In our tests it moved some heavy elements' by next to nothing, and Bi's in Bi₂Se₃ by over half."], "caution": "Some of these results are doubtful; see the notes after them.", "values": {"sites": {"Ca": {"Vzz_1e21_V_per_m2": -1.57, "asymmetry": 0.0, "Vzz_axis": "along c", "isotope": "43Ca", "quadrupole_coupling_size_MHz": 1.55, "highest_NQR_line_MHz": 0.332}, "Pd": {"Vzz_1e21_V_per_m2": null}, "Sn": {"Vzz_1e21_V_per_m2": 1.87, "asymmetry": 0.0}, "P": {"Vzz_1e21_V_per_m2": 4.4, "asymmetry": 0.0}}}, "structure": {"cell": {"a": 4.246, "c": 7.847}, "sites": [["Ca", "1a", 0, 0, 0], ["Pd", "4i", 0, 0.5, 0.2889], ["Sn", "1b", 0, 0, 0.5], ["P", "2h", 0.5, 0.5, 0.1408]], "relaxed_in": "r²SCAN", "starting_structure": "a calculated one from the Alexandria database"}, "ground_state": {"method": "r²SCAN", "program": "dft", "energy_above_hull_meV_per_atom": 36, "magnetic_order": "none"}, "notes_on_the_results": {"notes": ["In 10²¹ V/m², Vzz comes out as −5.47 (asymmetry 0.09) at Pd. That isn't given as a value, since it's what is left of large parts that cancel, on which our codes have disagreed.", "At Sn and P, a coarser mesh of k-points may change the gradient by up to a quarter, or by 0.04 × 10²¹ V/m² where it is small."]}, "run_times": {"this_property": ["r²SCAN single point with electric field gradients (8 atoms, 2,744 k-points): 11 s on 16 vCPUs (AMD EPYC).", "r²SCAN single point with electric field gradients (8 atoms, 1,280 k-points): 23 s on 4 vCPUs (AMD EPYC).", "Together these used 4.5 vCPU-minutes."]}}